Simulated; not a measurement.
{"formula": "Ba8Rh3S", "space_group": "R-3m", "property": "one free layer's structure and bands, and the energy to peel it off the crystal", "method": {"name": "r²SCAN+rVV10", "program": "dft", "known_error": "In our tests its exfoliation energies lay within the wide scatter of measurements for three crystals and 35% under the one measurement for a fourth, and of gapless layers only graphene has been compared, whose work function it put 0.3 eV too low."}, "notes": ["The layer's values leave out spin–orbit coupling.", "The layer was relaxed with about 14 Å of vacuum between its images, keeping its symmetry, and wasn't tested for distortions or unstable vibrations. Its cell is converged to about 0.3% by its stress, with any steps made between relaxations in fixed cells.", "The space group and the ground state are the bulk crystal's, as are the sizes of the errors in the later notes, though their warnings about the method hold for the layer too.", "The remaining notes are on the crystal's structure and ground state.", "r²SCAN+rVV10 can give a metal moments that are too large, or that the real one lacks, and can choose the wrong order."], "caution": "Some of these results are doubtful; see the notes after them.", "values": {"exfoliation_energy_meV_per_Å2": 33.4, "exfoliation_energy_meV_per_atom": 196, "exfoliation_energy_from_a_better_stacking_meV_per_Å2": 33.8, "layer_band_gap_eV": 0.0, "layer_states_at_fermi_level_per_eV_per_atom": 1.04, "layer_work_function_eV": 2.43, "layer_magnetic_order": null, "layer_thickness_between_outermost_nuclei_Å": 3.37, "layer_strain_when_freed_percent": 0.2, "layer_spacing_in_the_crystal_Å": 7.31, "shortest_contact_between_layers_Å": 4.82}, "structure": {"free_layer": {"layer_group_in_its_standard_setting": "p-3m1", "cell": {"a": 9.037, "b": 9.037, "gamma": 120.0}, "columns": ["element", "x", "y", "height_Å"], "atoms": [["Ba", 0.6667, 0.3333, -1.686], ["Ba", 0.1701, 0.3401, -1.578], ["Ba", 0.1701, 0.8299, -1.578], ["Ba", 0.6599, 0.8299, -1.578], ["Ba", 0.3401, 0.1701, 1.578], ["Ba", 0.8299, 0.1701, 1.578], ["Ba", 0.8299, 0.6599, 1.578], ["Ba", 0.3333, 0.6667, 1.686], ["Rh", 0.0, 0.5, 0.0], ["Rh", 0.5, 0.0, 0.0], ["Rh", 0.5, 0.5, 0.0], ["S", 0.0, 0.0, 0.0]], "relaxed_in": "r²SCAN+rVV10"}, "bulk_crystal": {"cell": {"a": 9.02, "c": 21.919}, "sites": [["Ba", "6c", 0, 0, 0.2443], ["Ba", "18h", 0.1616, 0.8384, 0.0938], ["Rh", "9d", 0.5, 0, 0.5], ["S", "3b", 0, 0, 0.5]], "relaxed_in": "r²SCAN+rVV10", "starting_structure": "a calculated one from the Alexandria database"}}, "ground_state": {"method": "r²SCAN+rVV10", "program": "dft", "energy_above_hull_meV_per_atom": 39, "magnetic_order": "ferromagnetic", "kind_of_order_is_decided_in_this_method": false}, "notes_on_the_results": {"notes": ["Those differ slightly, which adds to the error of any difference between the runs, and can by itself fail a check.", "By an estimate from runs of rigid layers, the crystal would gain 0.4 meV/Å² by sliding its layers to another stacking.", "The crystal's moments died in the free layer, and its values are without them. But its runs passed through a lower state on the way, so it may well be magnetic, and no order is given.", "The shortest contact between the crystal's layers is Ba–Ba, which may be partly a chemical bond, unlike those in the van der Waals crystals of our tests."]}, "run_times": {"this_property": ["r²SCAN+rVV10 single point, 9 runs (12 atoms, 324 k-points, spin-polarised): 40 s to 6.3 min each on 16 vCPUs, summing to 21 min.", "r²SCAN+rVV10 single point, 4 runs (12 atoms, 36 k-points, spin-polarised, cell with vacuum): 72 s to 2.1 min each on 16 vCPUs, summing to 6.0 min.", "r²SCAN+rVV10 single point (12 atoms, 36 k-points, cell with vacuum): 82 s on 4 vCPUs (Intel Xeon).", "r²SCAN+rVV10 relaxation in a fixed cell, 3 runs (12 atoms, 36 k-points, cell with vacuum): from 54 s (3 steps) to 62 s (4 steps) on 16 vCPUs (AMD EPYC), summing to 2.9 min.", "r²SCAN+rVV10 single point with band energies (12 atoms, 36 k-points, bands at 51 k-points, cell with vacuum): 42 s on 16 vCPUs (AMD EPYC).", "Together these used 8.2 vCPU-hours."]}}